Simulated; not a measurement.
{"formula": "MgGeP2", "space_group": "I-42d", "property": "point defect", "of": {"defect": "P vacancy"}, "method": {"name": "r²SCAN supercell at one k-point, searched from several starting structures in PBEsol, corrected for its size, and set against HSE06's band edges", "program": "VASP 6.6.1, with our DFT code for the band edges and the permittivity, and pydefect 0.10.1 for the correction", "known_error": "Seven anion vacancies' levels were 0.6 eV from measured ones on average; formation energies were 0.5 eV off for Schottky and Frenkel pairs, nearly all in halides, and a like calculation of neutral oxygen vacancies was 0.8 eV off."}, "notes": ["Charges from +3 to −3 were calculated, in a supercell of 48 atoms whose images lie 10.5 Å apart. There, at one mean-value k-point, away from Γ, VASP relaxed 19 defect structures with PBEsol, and then, with r²SCAN, the best at each charge that the defect held. A relaxation stops, often at its first step in the second functional, once it is predicted to gain under 4 meV more in the first or 8 meV in the second, and that gain is counted. One that runs out of steps may have up to 50 meV left. The size correction (after Kumagai and Oba) uses a static permittivity of 10.4 to 11.0 by axis.", "The remaining notes are on the crystal's structure and ground state.", "The gap in r²SCAN is typically 20 to 30% too narrow, by our tests."], "caution": "Some of these results are doubtful; see the notes after them.", "structure": {"cell": {"a": 5.765, "c": 10.616}, "sites": [["Mg", "4a", 0, 0, 0], ["Ge", "4b", 0, 0, 0.5], ["P", "8d", 0.2804, 0.25, 0.125]], "relaxed_in": "r²SCAN", "starting_structure": "a calculated one from the Materials Project"}, "values": {"host_band_gap_eV": 2.11, "stable_charges": [3, 1, 0, -1], "further_charges_may_be_stable": true, "transition_levels": [{"charges": "+3/+1", "above_valence_band_eV": 0.04, "below_conduction_band_eV": 2.06}, {"charges": "+1/0", "above_valence_band_eV": 0.73, "below_conduction_band_eV": 1.38}, {"charges": "0/-1", "above_valence_band_eV": 1.09, "below_conduction_band_eV": 1.02}], "formation_energy_with_fermi_level_at_valence_band_top_eV": {"+3": 1.4, "+2": 1.46, "+1": 1.49, "0": 2.23, "-1": 3.32, "-2": 5.73, "-3": 8.52}, "formation_energy_with_fermi_level_in_mid_gap_eV": 2.23, "growth_for_these_energies": {"favours_the_defect": "most", "chemical_potentials_from_elements_at_0_K_eV": {"P": -0.19}, "in_equilibrium_with": ["solid Mg₃P₂ from the Materials Project", "solid MgP₄ from the Materials Project"]}, "unpaired_electrons": {"+3": 0, "+1": 0, "0": 1, "-1": 0}, "capture_of_a_carrier": {"charge_before": -1, "captures": "hole", "zero_phonon_line_eV": 1.09, "relaxation_energy_eV": 0.24, "mean_phonon_energy_meV": 25, "huang_rhys_factor": 9.6, "classical_barrier_to_nonradiative_capture_eV": 0.77, "emission_peak_if_radiative_eV": 0.86, "emission_width_at_300_K_eV": 0.27}}, "ground_state": {"method": "r²SCAN", "program": "our DFT code", "energy_above_hull_meV_per_atom": 4, "magnetic_order": "none"}, "notes_on_the_results": {"notes": ["Aligned by the mean electrostatic potential, HSE06's valence-band top lies 0.28 eV below r²SCAN's, and its conduction-band bottom 0.09 eV above r²SCAN's, whose gap is 1.74 eV with the supercell's settings. Unless it is said below, a deep level stays put while those edges move, so its depth changes by that edge's shift.", "The level (+3/+1) takes more than one electron at once, but there the charge +2 lies 0.01 eV higher, so near that a negative U isn't shown.", "At a charge of +3, its 2 nearest Ge (at first 2.33 Å away) move about 0.55 Å outwards, and its 2 nearest Mg (at first 2.54 Å away) move about 0.4 Å outwards. At a charge of +1, its 2 nearest Ge (at first 2.33 Å away) move about 0.1 Å inwards, and its 2 nearest Mg (at first 2.54 Å away) move about 0.1 Å outwards. At a charge of 0, with one unpaired electron and 65% of the atoms' spin on two Ge and two P, its 2 nearest Ge (at first 2.33 Å away) move about 0.15 Å inwards, and its 2 nearest Mg (at first 2.54 Å away) move about 0.05 Å inwards. At a charge of −1, its 2 nearest Ge (at first 2.33 Å away) move about 0.25 Å inwards, and its 2 nearest Mg (at first 2.54 Å away) move by 0.1 to 0.4 Å inwards.", "These energies put the crystal 4 meV per atom above its competing phases of other formulas, which is within the functional's error, so it is taken as level with them, which narrows the chemical potentials' range or fixes them.", "At a charge of −1 the defect can capture a hole from the valence-band top, which frees 1.09 eV. The atoms then move, by 3.1 amu^½ Å in mass-weighted distance, and give 0.24 eV to phonons, so the emission peaks at 0.86 eV. Of that relaxation, 0.04 eV is the correction for the cell's size, mostly for the ions' polarisation beyond it. The motion and its forces are only those within the cell. By the forces that set off that motion, the phonons' mean energy is 25 meV, and so the Huang–Rhys factor is 9.6. That makes the band 0.18 eV wide at half its height in the cold, and 0.27 eV at 300 K. The two states' parabolas cross 0.77 eV up, which is the classical barrier to capture without light. Any error in HSE06's gap passes into these energies. Stiff modes rule the phonons' mean energy, so the Huang–Rhys factor is a lower bound. In our tests in GaN, this method's emission peaks were 0.15 to 0.9 eV too low.", "That near the valence-band top, and at so high a charge, (+3/+1) may not lie in the gap at all, given the error of the correction for the cell's size.", "At a charge of −2 and −3, where it isn't stable, the last carriers may be the band's own, which only so small a cell holds near the defect. The size correction reaches 1.9 eV, so the energy at a charge of −3 is less sure. The level (+3/+1) lies inside r²SCAN's own valence band, and would leave the gap if it moved with that edge to HSE06's."]}, "run_times": {"this_property": ["Our DFT code, r²SCAN single point (8 atoms, 75 k-points): 6 s on 4 vCPUs (AMD EPYC).", "Our DFT code, HSE06 single point with band energies (8 atoms, 75 k-points, bands at 2 k-points): 31 s on 16 vCPUs (AMD EPYC).", "Our DFT code, r²SCAN single point with band energies (8 atoms, 5×5×5 k-mesh, bands at 4 k-points): 6 s on 4 vCPUs (AMD EPYC).", "Our DFT code, r²SCAN DFPT Γ-point phonons, permittivity and Born charges with their ground state (8 atoms, 5×5×5 k-mesh, further k-points of its own for the field's response): 55 s on 4 vCPUs (AMD EPYC 9R45).", "pydefect, finite-size charge corrections, 23 runs: 1 to 3 s each on 4 vCPUs (AMD EPYC), summing to 51 s.", "Its runs, timed or not, include those on the perfect crystal, and any on an element, but not those behind its hull of competing phases."]}}